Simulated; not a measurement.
{"formula": "CaRuO3", "space_group": "Pnma", "property": "dilute substitutional solute", "of": {"solute": "Mn"}, "method": {"name": "r²SCAN supercell, relaxed in a fixed cell and corrected for its strain", "program": "dft", "known_error": "In pure non-magnetic metals, plain r²SCAN missed 22 measured heats of solution by 0.13 eV on average and up to 0.5, 32 changes of volume by 0.6 Å³ and up to 3.8, with transition metals' the worst, and 18 bindings with a vacancy by 0.07 eV and up to 0.2, and all three heats at saturation were 0.3 to 0.7 eV too high; no compound was checked; no magnet was checked in this functional."}, "notes": ["One atom of Mn took the place of one of Ru or Ca or O in a ferromagnetic supercell of 80 atoms that repeats every 10.7 Å, and the atoms were relaxed in the fixed cell. Each of four unlike sites was calculated.", "An element's sites are numbered in the order in which the structure lists them.", "The remaining notes are on the crystal's structure and ground state.", "Without a U, r²SCAN can turn an insulating oxide or halide with moments into a metal.", "r²SCAN can give a metal moments that are too large, or that the real one lacks, and can choose the wrong order."], "caution": "The crystal's structure or ground state is in some doubt; see the notes after the results.", "values": {"replaces": "Ru", "heat_of_solution_from_its_element_eV": -4.13, "chemical_potential_of_the_replaced_atom_for_that_heat_from_its_element_eV": -1.4, "heat_of_solution_at_saturation_eV": 0.04, "change_of_volume_Å3_per_solute_atom": -2.1, "solute_moment_μB": -3.1}, "structure": {"cell": {"a": 5.548, "b": 7.655, "c": 5.337}, "sites": [["Ca", "4c", 0.0599, 0.25, 0.4836], ["Ru", "4a", 0, 0, 0], ["O", "4c", 0.4734, 0.25, 0.5963], ["O", "8d", 0.2023, 0.5481, 0.6975]], "relaxed_in": "r²SCAN", "starting_structure": "a measured one from the Crystallography Open Database"}, "ground_state": {"method": "r²SCAN", "program": "dft", "energy_above_hull_meV_per_atom": 0, "magnetic_order": "ferromagnetic"}, "notes_on_the_results": {"notes": ["Its heat of solution on Ru is −4.13 eV, counted from antiferromagnetic δ-Mn (space group Im-3m, lower in r²SCAN than its usual form), so dissolving it gives off heat. That is for the growth of the host that favours the solute most, with a chemical potential, counted from the element at 0 K, of −1.40 eV for Ru, in equilibrium with O₂ gas at 1000 K and 1 bar and solid Ca₄Ru₂O₉ (structure by analogy). The heat would be −2.34 eV on Ca, 3.76 eV on O2 and 3.78 eV on O1, in the growth that favours each. So those differences needn't be site preferences. The Mn prefers the site of Ru to that of Ca by 1.81 eV where the host is grown poorest in Ru, the site of Ru to that of Ca by 1.76 eV where it is poorest in Ca, and the site of Ru to that of Ca by 1.61 eV where it is poorest in O. At saturation the heat on Ru is 0.04 eV, with chemical potentials, counted from the elements at 0 K, of −2.76 eV for Mn and 0.00 eV for Ru, in equilibrium with solid Ca₂MnRuO₆ from the Materials Project. The higher the heat at saturation, the less dissolves.", "With the Mn on Ru, relaxing moves the nearest atoms: 6 O by 0.01 Å inwards on average. The Mn stays on the site, and as nearest neighbours has 6 O at 1.96 to 2.00 Å. By the cell's stress and the host's bulk modulus, each atom of Mn would shrink the crystal by 2.1 Å³, or 18% of a mean atom's volume. The Mn has a moment of 3.14 μB, against the host's. It changes the crystal's net moment by −5.00 μB.", "On Ca the Mn would change the volume by −4.5 Å³, has a moment of 4.02 μB against the host's, and has 8 O at 2.07 to 2.75 Å. On O2 it would change the volume by +11.9 Å³, ends 1.67 Å off the site, has a moment of 3.24 μB against the host's, and has 3 O at 1.93 to 1.96 Å and 1 Ru at 2.24 Å. On O1 it would change the volume by +6.7 Å³, ends 1.65 Å off the site, has a moment of 3.69 μB against the host's, and has 5 O at 1.96 to 2.31 Å.", "No site between the atoms was calculated. Each cell was relaxed again after the Mn had been pushed 0.3 Å off its place, so that no symmetry could hold it. That lowered the cell's energy by 0.08 eV for the lone Mn on O2, and the results above are for that form. A lower form may still have been missed. Zero-point motion and the entropy of vibrations are left out.", "The remaining notes are on the crystal's structure and ground state.", "The ground state leaves out spin–orbit coupling, which is strong on Ru, and can change or remove the moments, and with them the order and any gap."]}, "run_times": {"this_property": ["Choice of a supercell: 2 s on 16 vCPUs (Intel Xeon).", "r²SCAN single point, 18 runs (spin-polarised): from 32 s (20 atoms, 768 k-points) to 12 min (80 atoms, 192 k-points) on 16 vCPUs (AMD EPYC), summing to 54 min.", "r²SCAN relaxation in a fixed cell, 15 runs (80 atoms, 16 k-points, spin-polarised): from 43 s (4 steps) to 4.7 min (13 steps) on 16 vCPUs (AMD EPYC), summing to 30 min.", "Together these used 22 vCPU-hours.", "Its runs, timed or not, include those on the perfect crystal, but not any shared ones behind its elements' energies and its competing phases."]}}